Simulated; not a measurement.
{"title": "Selective deposition: HfCp(NMe₂)₃ [(cyclopentadienyl)tris(dimethylamido)hafnium] on a layer of the inhibitor BuCCH [1-hexyne] on bare W(110)", "layer": {"each_molecule_binds_by": "BuCCH → C₆H₉* + ½ H₂", "molecules_in_the_full_cell": 8, "molecules_per_nm2": 5.4, "note": "The layer is taken as given here, whether or not it would form and last at a process's temperature."}, "notation": "A star marks what is bound to the surface, and an inhibitor's group is written as its formula in square brackets.", "series": [{"series": "Selective deposition: HfCp(NMe₂)₃ [(cyclopentadienyl)tris(dimethylamido)hafnium] on a layer of BuCCH [1-hexyne] on each surface", "what_changes": "the surface"}, {"series": "Selective deposition: each precursor on a layer of BuCCH [1-hexyne] on bare W(110)", "what_changes": "the precursor"}, {"series": "Selective deposition: HfCp(NMe₂)₃ [(cyclopentadienyl)tris(dimethylamido)hafnium] on a layer of each inhibitor on bare W(110)", "what_changes": "the inhibitor"}], "method": {"slab": "The slab was cut from the bulk crystal, with 4 atomic layers. The lowest 2 are held at the bulk's places. Its pattern was then repeated in a wider cell. Learned potentials proposed the layer's packing. For this record DFT relaxed all but the 42 held atoms of the slab's 204 (W₈₄C₄₈H₇₂), in a periodic cell of 12.94 by 12.94 Å at 118° (1.48 nm²) that is 32.5 Å high. Those atoms and that height are the full layer's.", "dft": "Plane-wave PAW DFT, with a cutoff of 510 eV (around which the plane waves fade out), a 2×2 mesh of k-points shifted from Γ by 0.5 and 0.5 of a step, Gaussian smearing of 0.2 eV and a dipole correction. Each gas is one molecule in a box, at the same cutoff. Structures were converged on r²SCAN+rVV10's own forces, to 0.05 eV/Å, or at worst 0.1, unless a doubt says otherwise, by our optimiser, in which a learned potential only chooses the next point. Each energy is then a single point with a search for lower electronic states, magnetic ones included. The values in optB88-vdW and rev-vdW-DF2 are such single points on r²SCAN+rVV10's structures, and not those methods' own minima or saddles.", "search": "The structures were proposed by the potential PET-MAD (PET-MAD-S 1.6, learned from r²SCAN without spin), with D3(BJ) added. For binding, the whole precursor was dropped on the layer from up to 24 starts, and the lowest were briefly annealed with the layer. A reaction's own start counts as bound too, unless the potential's way in to it has a hump that would hinder it. A lower start behind such a hump is noted, or listed as a reaction if it binds by over 1.8 eV. Each search's energies count from the lowest, in DFT, of a few forms of the layer alone, among them any lower one that it had itself made. These reactions were searched, unless a note says otherwise: the sort that is fastest on the clean face and up to two others, at the roomiest places that the layer leaves, and the likeliest of a few sorts of attack on the inhibitor. For each, the precursor was lowered into the layer from up to 24 starts, held with its bonds half made, and annealed. The lowest structures were climbed to saddles, or scanned along those bonds. Where the top was low, the precursor was also drawn back out by stages, to look for a higher point on its way in. DFT then converged the best path's top and its products, but didn't follow the path between them. A saddle has a negative curvature in DFT along the reacting bonds, and may have soft unstable motions besides. Where none was reached, the top is a structure that springs held, without the springs' energy, which can lie above or below the true saddle. Where the way in has a top too, the values are for the one whose free energy at 500 K is estimated to be higher, and each rate takes whichever is higher by its own method and temperature. A second learned potential also annealed some of the best structures, and its structure is used where DFT found that clearly lower. A lower pose or path, or another reaction altogether, may exist.", "states": "All of these are r²SCAN+rVV10's, unless a key names another method. An atom's number is its place in the cell, and a bonded neighbour is any atom within about 1.3 times the sum of the covalent radii, which at a saddle can be a mere contact. Energies count from the surface before the step, with any arriving gas far away. Atoms' moments are Hirshfeld's. The dipole is the whole cell's, and is positive where its positive end is on top. The room above a site is the mean distance to the inhibitors' nearest heavy atom from points 1.5, 3 and 4.5 Å above it, each counted up to 6 Å. Positions are those of the precursor and the atoms that hold it, with the vacuum along +z.", "rates": "Rates are by transition-state theory, from each named method's energies on r²SCAN+rVV10's structures, with a value for each temperature. The spread is the range of the methods' logarithms. rev-vdW-DF2 and optB88-vdW are close kin, so their agreement shows little. Gases are ideal, with their translation, rigid rotation, symmetry number and spin. Estimated vibrations come from a rule of ours, which turns a gas's rigid motions into soft vibrations and is fitted to calculated ones, so their prefactors are only typical ones. On 919 calculated states, most of them outside that fit, it misses the free energy's thermal part by 12% on average (about 13-fold in a rate at 280 °C), and by far more with bulky ligands, so it's shifted to match a like calculated state where there is one. For a bulky precursor that is bonded or reacting on an insulator's layer, that shift instead comes from fits of ours to how tightly its structure is held, made on about 4,000 calculated states. With each face left out in turn, they miss those states' thermal part by 5% on average (about threefold in a rate at 250 °C). They're less sure in the most crowded states, and at a top that is no saddle. On a conductor's layer the same fits are used, and are less sure, since they were made on insulators. They're corrected there by half of their mean miss on the clean face, for that precursor or else for others. Every site is taken to cover 0.2 nm², to match the calculated one, to ignore its neighbours and to trap each molecule that strikes it while it's empty. Desorption follows from that by detailed balance. “At once” marks a constant over kT/h, about 10¹³ s⁻¹, where this theory fails and no spread is given. A reaction's rate is how fast an unreacted site is converted for good, if that were its only reaction. A product can fall back until its by-product leaves, or until a further step uses it up, which is assumed to take a second. Only the time that a site spends unreacted is counted, so a rate can exceed that step's. An H atom that splits off an arriving molecule on a metal is assumed not to return. The rate includes the wait for a molecule, so it can't exceed the collisions, and methods that all reach that limit may still differ on the barrier. Tunnelling, other conformers and a weakly bound molecule's free gliding are left out, so the spread isn't the whole error. These are single steps on an ideal face, and not rates of growth."}, "known_errors": ["This method's transition states missed our check against measurements: r²SCAN+rVV10 put 18 of 19, mostly of small molecules on silicon and metals, lower against the gas than experiments do, and was off by 0.38 eV on average (76% of their mean size, or 3.7 decades in a rate at 250 °C), and rev-vdW-DF2 by 0.30 eV (59%). A second check judged r²SCAN+rVV10's mean errors by pass marks that we fixed beforehand. Its measurements are mostly of small molecules, and its desorptions mostly of weakly bound ones, near 200 K. The 55 free-energy barriers to desorption from metals were 22% off, mostly too high, which passes, but is no better than guessing one value for all (rev-vdW-DF2 was 30% off, mostly too low, and misses). Without Au and Ag r²SCAN+rVV10's error is 32%, which would miss. The 31 on bare oxides and graphite were 18% off, which passes (rev-vdW-DF2 was 29% off, and misses). The 20 prefactors of desorption were 1.5 decades off, mostly too high, which only just passes, but is no better than guessing one value for all. The 16 free-energy barriers to a first reaction on metals were 26% off, mostly too low, which misses (rev-vdW-DF2 was 26% off, mostly too low, and misses). The 14 free-energy barriers to a layer's decomposition on metals were 51% off, mostly too high, which misses, and is no better than guessing one value for all (rev-vdW-DF2 was 50% off, and misses). The worst was four times too high, in a perfect layer that left its fragments no free site, and 3 more layers gave no value. The 10 chances that a precursor reacts at a collision were 4.2 decades off, too high in 8, which misses, and is no better than guessing one value for all (rev-vdW-DF2 was 4.0 decades off, too high in 8, and misses). About half of those references are our estimates from the dose that saturates a face, whereas the calculation is for its best site. The 12 chances that H₂ or CH₄ reacts at a collision with a metal were 1.6 decades off, too high in 12, which passes (rev-vdW-DF2 was 1.0 decades off, too high in 10, and passes). The 43 full layers' densities were 27% off, which misses. On metals the outcome was right for 42 of 43 molecules that react on heating, and 18 of 27 that leave whole, which misses. Another 5 of its slowest cases hadn't ended. No rate was checked for a precursor of Mo, Ru or Hf, on a native oxide, or for any precursor on a layer.", "The layer is one packing in a small periodic cell, on an ideal slab, and a missing molecule repeats in every cell. A real layer has a range of gaps, and boundaries and dirt, and can spread aside to make room. A co-reactant can also change it, as by hydrolysing a silane's remaining ligands. So these numbers don't say whether a real film grows. No barrier in a layer has been checked against a measurement.", "Forty cases on layers were searched again, from another seed and with twice the effort. In r²SCAN+rVV10, 76 bound states moved by 0.06 eV on average (5% of the binding), and three were lower by 0.2 to 0.9 eV. 126 reactions' tops moved by 0.15 eV (13% of their mean distance from the gas's level): 12 were lower by 0.2 to 1.3 eV, and 14 higher by 0.2 to 1.0. So the fastest rate at 250 °C moved over a hundredfold on 17 of 75 faces. Both searches share their potentials and their rules for sites, and can miss the same path.", "Outside the rates, energies are electronic ones, extrapolated to no smearing, with no zero-point, thermal or entropy terms and no spin–orbit coupling. They hold for this slab and coverage, and the slab's size wasn't varied for this case.", "These are calculated steps on ideal slabs, and no forecast of whether or where a film grows, even where the methods agree. A rule that we built on such steps called 22 of 50 published cases of selective deposition rightly (44%), where always saying “no selectivity” gets 25."], "on_the_full_layer": {"the_layer_alone": {"room_above_the_roomiest_site_Å": 2.0, "work_function_eV": 3.54, "dipole_e_Å": 1.23}, "binding": {"value": {"quantity": "adsorption energy of the whole precursor, which is negative where it binds", "eV": {"r²SCAN+rVV10": -0.64, "optB88-vdW": -0.84, "rev-vdW-DF2": -0.53}, "agreement": "The slab's 3 methods with dispersion agree on the sign, and span 0.31 eV, or 48% of r²SCAN+rVV10's value."}, "held_by": "no bond or hydrogen bond, going by distances", "shortest_distances_Å": {"its H to an inhibitor's H": 2.3}, "height_of_its_Hf_above_the_undisturbed_layer's_highest_heavy_atom_Å": 3.4, "bader_charge_of_the_bound_molecule_e": 0.01}, "reactions": [{"sort": "scission of one of its C–H bonds", "equation": "HfCp(NMe₂)₃ → C₁₁H₂₂HfN₃* + H*, by C–H scission"}, {"sort": "scission of its Hf–NMe₂ bond", "equation": "HfCp(NMe₂)₃ → Hf(C₅H₅)(NMe₂)₂* + NMe₂*"}], "not_searched": ["No attack on the inhibitor was searched, since none of the usual sorts suits it and this precursor.", "The clean face's reaction HfCp(NMe₂)₃ → Hf(NMe₂)₃* + C₅H₅* wasn't searched here."], "rates": {"celsius": [150, 250, 350], "gas_pressure_Pa": 10, "log10_collisions_with_a_site_per_second": [4.1, 4.1, 4.0], "the_whole_molecule": {"vibrations": "estimated", "entropy_of_adsorption_J_per_mol_K_at_250_C_and_1_bar": -215, "desorption": {"log10_rate_constant_per_second": {"r²SCAN+rVV10": [12.8, "at once", "at once"], "rev-vdW-DF2": ["at once", "at once", "at once"], "optB88-vdW": [10.5, 12.1, "at once"]}}, "log10_share_of_sites_taken_if_it_did_not_react": {"r²SCAN+rVV10": [-8.7, -9.9, -10.8], "rev-vdW-DF2": [-10.0, -11.0, -11.7], "optB88-vdW": [-6.3, -8.1, -9.2], "spread": [3.7, 2.9, 2.5]}}, "reactions": [{"equation": "HfCp(NMe₂)₃ → C₁₁H₂₂HfN₃* + H*, by C–H scission"}, {"equation": "HfCp(NMe₂)₃ → Hf(C₅H₅)(NMe₂)₂* + NMe₂*"}]}}, "on_the_layer_with_one_molecule_missing": {"the_layer_alone": {"room_above_the_roomiest_site_Å": 2.0, "work_function_eV": 3.64, "dipole_e_Å": 1.15}, "binding": {"value": {"quantity": "adsorption energy of the whole precursor, which is negative where it binds", "eV": {"r²SCAN+rVV10": -0.66, "optB88-vdW": -0.82, "rev-vdW-DF2": -0.51}, "agreement": "The slab's 3 methods with dispersion agree on the sign, and span 0.31 eV, or 47% of r²SCAN+rVV10's value."}, "held_by": "no bond or hydrogen bond, going by distances", "shortest_distances_Å": {"its H to an inhibitor's H": 2.2}, "height_of_its_Hf_above_the_undisturbed_layer's_highest_heavy_atom_Å": 2.9, "bader_charge_of_the_bound_molecule_e": 0.02}, "reactions": [{"sort": "scission of one of its C–H bonds", "equation": "HfCp(NMe₂)₃ → C₁₁H₂₂HfN₃* + H*, by C–H scission", "outcome": "DFT converged a saddle. On the way in between the inhibitors, the potential found no hump that lay above both its own top of the reaction and a level 1.1 eV under the gas.", "doubts": ["Some of these results are doubtful; see the notes after them."], "values": [{"quantity": "energy of the saddle, from the layer and the gas apart", "eV": {"r²SCAN+rVV10": 1.79, "optB88-vdW": 1.84, "rev-vdW-DF2": 2.18}, "agreement": "The slab's 3 methods with dispersion agree on the sign, and span 0.39 eV, or 22% of r²SCAN+rVV10's value."}, {"quantity": "barrier, from the bound precursor to the saddle", "eV": {"r²SCAN+rVV10": 2.45, "optB88-vdW": 2.66, "rev-vdW-DF2": 2.69}, "agreement": "The slab's 3 methods with dispersion span 0.24 eV, or 10% of r²SCAN+rVV10's value."}, {"quantity": "that top less the same reaction's on the clean face, each from its own reactants apart, in its own cell and at its own best site, which needn't be the same one", "eV": {"r²SCAN+rVV10": 5.74, "optB88-vdW": 4.81, "rev-vdW-DF2": 5.51}, "agreement": "The slab's 3 methods with dispersion agree on the sign, and span 0.93 eV, or 16% of r²SCAN+rVV10's value."}, {"quantity": "reaction energy with all the products on the surface, from the layer and the gas apart", "eV": {"r²SCAN+rVV10": 0.15, "optB88-vdW": 0.11, "rev-vdW-DF2": 0.42}, "agreement": "The slab's 3 methods with dispersion agree on the sign, and span 0.31 eV, or 207% of r²SCAN+rVV10's value."}], "states": [{"state": "the reaction's top", "energy_eV": 1.79, "lengths_Å": {"C201–H204": 1.8, "H204–W75": 1.94, "C201–W75": 3.6}, "height_of_its_Hf_above_the_undisturbed_layer's_highest_heavy_atom_Å": 0.0, "bonded_neighbours_Å": {"W75": "H204 1.94, C175 2.02, 10 W at 2.65 to 3.30", "C201": "H206 1.08, H205 1.09, N202 1.34", "H204": "W75 1.94"}, "bader_charges_e": {"W75": 0.57, "C201": 0.55, "H204": -0.26}, "work_function_eV": 2.61, "dipole_e_Å": 2.0}, {"state": "the products on the surface", "energy_eV": 0.15, "lengths_Å": {"C201–H204": 4.5, "H204–W75": 1.86, "C201–W75": 5.58}, "height_of_its_Hf_above_the_undisturbed_layer's_highest_heavy_atom_Å": 1.8, "bonded_neighbours_Å": {"W75": "H204 1.86, C175 2.02, 10 W at 2.67 to 3.23", "C201": "H205 1.08, H206 1.09, N202 1.33", "H204": "W75 1.86, W80 2.01, W76 2.16"}, "bader_charges_e": {"W75": 0.62, "C201": 0.48, "H204": -0.46}, "moments_muB": {"cell": 0.69, "W75": 0.0, "C201": 0.35, "H204": 0.0}, "work_function_eV": 2.58, "dipole_e_Å": 2.02}], "positions_Å": {"the reaction's top": "W75 4.53 10.42 12.84; Hf190 5.44 10.60 19.29; C191 6.15 12.95 19.06; C192 4.77 12.90 19.39; C193 4.66 12.44 20.73; C194 5.97 12.18 21.20; C195 6.88 12.52 20.18; H196 6.54 13.26 18.11; H197 3.96 13.12 18.72; H198 3.75 12.28 21.28; H199 6.23 11.79 22.18; H200 7.96 12.46 20.24; C201 5.43 11.41 16.18; N202 5.23 10.45 17.10; C203 5.67 9.11 16.66; H204 4.69 11.32 14.55; H205 5.02 12.40 16.40; H206 6.28 11.38 15.52; H207 5.88 9.10 15.59; H208 6.57 8.77 17.18; H209 4.88 8.39 16.86; C210 3.80 9.00 21.39; N211 3.82 9.69 20.12; C212 2.52 10.22 19.79; H213 4.79 8.61 21.64; H214 3.49 9.67 22.21; H215 3.10 8.16 21.37; H216 2.16 10.94 20.54; H217 2.52 10.71 18.81; H218 1.78 9.41 19.74; C219 6.63 8.02 19.63; N220 6.92 9.40 19.98; C221 8.18 9.51 20.67; H222 6.69 7.37 20.51; H223 5.61 7.91 19.23; H224 7.32 7.62 18.88; H225 8.33 10.51 21.07; H226 9.03 9.27 20.01; H227 8.23 8.80 21.51"}, "notes_on_the_results": {"doubts": ["Its saddle wasn't followed down to the reactants and the products.", "Its product has a HfC₁₁H₂₂N₃ with no bond to the face or the layer. Whether that would stay wasn't calculated."]}}, {"sort": "scission of its Hf–NMe₂ bond", "equation": "HfCp(NMe₂)₃ → Hf(C₅H₅)(NMe₂)₂* + NMe₂*"}], "not_searched": ["No attack on the inhibitor was searched, since none of the usual sorts suits it and this precursor.", "The clean face's reaction HfCp(NMe₂)₃ → Hf(NMe₂)₃* + C₅H₅* wasn't searched here."], "rates": {"celsius": [150, 250, 350], "gas_pressure_Pa": 10, "log10_collisions_with_a_site_per_second": [4.1, 4.1, 4.0], "the_whole_molecule": {"vibrations": "estimated", "entropy_of_adsorption_J_per_mol_K_at_250_C_and_1_bar": -215, "desorption": {"log10_rate_constant_per_second": {"r²SCAN+rVV10": [12.5, "at once", "at once"], "rev-vdW-DF2": ["at once", "at once", "at once"], "optB88-vdW": [10.7, 12.3, "at once"]}}, "log10_share_of_sites_taken_if_it_did_not_react": {"r²SCAN+rVV10": [-8.4, -9.7, -10.6], "rev-vdW-DF2": [-10.2, -11.2, -11.8], "optB88-vdW": [-6.5, -8.2, -9.3], "spread": [3.7, 3.0, 2.5]}}, "reactions": [{"equation": "HfCp(NMe₂)₃ → C₁₁H₂₂HfN₃* + H*, by C–H scission", "vibrations": "estimated", "over_its_transition_state_from_the_bound_molecule": {"log10_prefactor_per_second_at_250_C": 10.7, "arrhenius_activation_energy_eV_at_250_C": {"r²SCAN+rVV10": 2.23, "rev-vdW-DF2": 2.46, "optB88-vdW": 2.43}, "log10_rate_constant_per_second": {"r²SCAN+rVV10": [-15.8, -10.7, -7.3], "rev-vdW-DF2": [-18.6, -13.0, -9.2], "optB88-vdW": [-18.2, -12.7, -8.9], "spread": [2.8, 2.3, 1.9]}}, "log10_reverse_rate_constant_per_second": {"r²SCAN+rVV10": [-8.8, -5.1, -2.5], "rev-vdW-DF2": [-10.3, -6.2, -3.4], "optB88-vdW": [-9.8, -5.9, -3.1], "spread": [1.5, 1.1, 0.9]}, "log10_chance_that_a_colliding_molecule_reacts_before_it_leaves": {"r²SCAN+rVV10": [-28.3, -24.6, -21.9], "rev-vdW-DF2": [-32.9, -28.3, -25.1], "optB88-vdW": [-28.9, -25.0, -22.3], "spread": [4.6, 3.7, 3.2]}, "log10_rate_per_site_per_second_if_it_were_the_only_reaction": {"r²SCAN+rVV10": [-24.2, -20.5, -17.9], "rev-vdW-DF2": [-28.8, -24.2, -21.0], "optB88-vdW": [-24.8, -20.9, -18.3], "spread": [4.6, 3.7, 3.1]}}, {"equation": "HfCp(NMe₂)₃ → Hf(C₅H₅)(NMe₂)₂* + NMe₂*"}]}}, "run_times": ["annealing of the layer with the learned potential PET-MAD and D3(BJ), 2 runs (189 to 204 atoms): 405 to 495 s each on 16 vCPUs (Intel Xeon).", "search for the precursor's poses on the layer with the learned potential PET-MAD and D3(BJ), 2 runs (227 to 242 atoms): 799 to 1,113 s each on 16 vCPUs (AMD EPYC, Intel Xeon).", "search for the precursor's reaction in the layer with the learned potential PET-MAD and D3(BJ), 4 runs (227 to 242 atoms): 1,988 to 3,920 s each on 16 vCPUs (AMD EPYC, Intel Xeon).", "r²SCAN+rVV10 relaxation of a molecule in the DFT code, with the learned potential PET-MAD choosing the steps (38 atoms): 99 s on 16 vCPUs (AMD EPYC).", "r²SCAN+rVV10 single point of a molecule in the DFT code, with a search for lower electronic states (38 atoms): 65 s on 16 vCPUs (AMD EPYC).", "r²SCAN+rVV10 relaxation, with the learned potential PET-MAD choosing the steps, 11 runs (189 to 242 atoms): 91 to 600 s each on 16 vCPUs (AMD EPYC, Intel Xeon).", "anneals by molecular dynamics, and relaxations with a learned potential, and not DFT, 4 runs (227 to 242 atoms): 71 to 142 s each on one shared H100.", "r²SCAN+rVV10 single point, with a search for lower electronic states, 9 runs (189 to 242 atoms): 1,711 to 4,530 s each on 16 vCPUs (Intel Xeon).", "r²SCAN+rVV10 held relaxation, with the learned potential PET-MAD choosing the steps, 3 runs (227 to 242 atoms): 399 to 695 s each on 16 vCPUs (Intel Xeon).", "rev-vdW-DF2 single point, with a search for lower electronic states, 8 runs (189 to 242 atoms): 649 to 2,193 s each on 16 vCPUs (AMD EPYC, Intel Xeon).", "optB88-vdW single point, with a search for lower electronic states, 8 runs (189 to 242 atoms): 706 to 2,222 s each on 16 vCPUs (AMD EPYC, Intel Xeon).", "rev-vdW-DF2 single point of a molecule in the DFT code, with a search for lower electronic states (38 atoms): 35 s on 16 vCPUs (AMD EPYC).", "optB88-vdW single point of a molecule in the DFT code, with a search for lower electronic states (38 atoms): 25 s on 16 vCPUs (AMD EPYC).", "r²SCAN+rVV10 search for a saddle in the DFT code, with the learned potential PET-MAD choosing the steps, 2 runs (227 atoms): 545 to 1,441 s each on 16 vCPUs (AMD EPYC, Intel Xeon).", "r²SCAN+rVV10 relaxation, with the learned potential PET-MAD choosing the steps (227 atoms): 502 s on 32 vCPUs (AMD EPYC).", "r²SCAN+rVV10 single point, with a search for lower electronic states (227 atoms): 766 s on 32 vCPUs (Intel Xeon).", "rev-vdW-DF2 single point, with a search for lower electronic states (227 atoms): 382 s on 32 vCPUs (AMD EPYC).", "optB88-vdW single point, with a search for lower electronic states (227 atoms): 658 s on 32 vCPUs (Intel Xeon)."]}